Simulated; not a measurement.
{"formula": "KLiPaS3", "space_group": "P2_1/m", "property": "magnetic ground state among collinear orders", "method": {"name": "r²SCAN+rVV10", "program": "dft", "known_error": "On compounds of Ce, Yb and the actinides in our tests, it told rightly whether a magnet has a net moment or is an antiferromagnet in 29 of 41, and gave moments to 30 of 43 that have no magnetic order. Its competing phases and elements may have used any of our builds. Put on one zero, their energies agreed within 0.13 meV per atom in nine of ten, but about one magnetic run in fifty ended in another state."}, "notes": ["The moments are spins alone, and a site's is that within a sphere whose radius is about 0.4 of its atom's shortest bond.", "The values with spin–orbit coupling rest on a further run, with no atom moved and the spins started along c. All the others leave it out.", "Few compounds of Pa have been made, so a missing competing phase is likelier than usual.", "A partly filled 5f shell has several states in r²SCAN, and a calculation can end in one that is up to 0.1 eV per atom above the lowest, with another gap and another ranking of the magnetic orders.", "The moments on protactinium are the spins alone, without the orbital moment, which opposes the spin and is usually as large or larger. The real moments on protactinium, and their order, may be quite different, or they may vanish.", "The fillings of the 5f orbitals in these states weren't compared, so some of the difference between them may not be a coupling of the spins.", "r²SCAN puts the filled 5f levels of protactinium too high and the empty ones too low, so the real gap may be much wider than r²SCAN's.", "With spin–orbit coupling a gap in r²SCAN+rVV10 is usually too narrow, so it needn't be nearer the real one than the gap without."], "caution": "Some of these results are doubtful; see the notes after them.", "values": {"magnetic_order": "antiferromagnetic", "kind_of_order_is_decided_in_this_method": true, "net_moment_μB_per_formula_unit": 0.0, "site_moments_μB": {"Pa": [0.89, -0.89]}, "with_spin_orbit": {"sizes_of_spin_moments_μB": {"Pa": 0.8}}, "without_it_on_the_same_k_points": {"sizes_of_spin_moments_μB": {"Pa": 0.89}}, "list_of_orders": [{"order": "the ground state's order (spins opposed in all of the Pa–Pa pairs at 4.11 Å, half at 4.20 Å, half at 7.17 Å and half at 7.43 Å)", "energy_meV_per_magnetic_atom": -98}, {"order": "spins opposed in none of the Pa–Pa pairs at 4.11 Å, all at 4.20 Å, all at 7.17 Å and none at 7.43 Å", "energy_meV_per_magnetic_atom": -96}, {"order": "spins opposed in none of the Pa–Pa pairs at 4.11 Å, all at 4.20 Å, all at 7.17 Å and all at 7.43 Å", "energy_meV_per_magnetic_atom": -96}, {"order": "parallel spins", "energy_meV_per_magnetic_atom": 0}]}, "structure": {"cell": {"a": 8.669, "b": 4.116, "c": 8.929, "beta": 104.31}, "sites": [["K", "2e", 0.1995, 0.25, 0.2494], ["Li", "2e", 0.0789, 0.25, 0.5907], ["Pa", "2e", 0.6787, 0.25, 0.1608], ["S", "2e", 0.1246, 0.25, 0.8692], ["S", "2e", 0.5407, 0.25, 0.8407], ["S", "2e", 0.7997, 0.25, 0.4636]], "relaxed_in": "r²SCAN+rVV10", "starting_structure": "a calculated one from the Alexandria database"}, "ground_state": {"method": "r²SCAN+rVV10", "program": "dft", "energy_above_hull_meV_per_atom": 33}, "notes_on_the_results": {"notes": ["By their coarse meshes of k-points, the list's energies can be several meV off.", "Spins are opposed in all of the Pa–Pa pairs at 4.12 Å and in half at 4.21 Å. The spins form alternating (012) layers, 3.0 Å apart.", "This is the lowest state found from ten collinear starts. The list's distances and energies, per Pa, are from rougher runs with fewer k-points, on the structure to which parallel spins first relaxed. With the two compared states relaxed and with the full k-points, this state lies 77 meV per Pa below parallel spins. The list leaves out further states, from +0.3 up."]}}